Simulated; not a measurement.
{"material": "amorphous Hf₀.₆La₀.₄O₁.₈ on 4H-SiC", "family": "amorphous insulators on GaN and silicon carbide", "design": {"channel": "4H-SiC", "host": "Hf", "guest": "La", "share": 0.4, "nitrogen": 0}, "what": "one cell of amorphous Hf₀.₆La₀.₄O₁.₈", "formula": "Hf21La14O63", "method": "Quenched from the melt with the learned potential PET-MAD, which also gave the vibrations, and relaxed with its cell in r²SCAN (our DFT code). The gap with vibrations is from one snapshot, so its difference from the gap at rest is noisy. A gap is at Γ. It passes over one filled level for every 20 anions, and up to as many empty ones that are spread over fewer than ten atoms. The optical permittivity is from r²SCAN in VASP.", "check_against_measurements": {"summary": "Barriers for holes were compared with 18 photoemission values from three groups, mostly of simple oxides on GaN. A change of insulator within one group's values was 0.63 eV off, against 1.03 eV for predicting no change, but among the metal oxides alone it was hardly better than predicting no change. Barriers for electrons failed the same check (1.6 eV off, no better than no change), and oxynitrides, the interface's own dipole and the other properties are unchecked.", "properties": {"barrier for holes": {"bar": "missed, with an error in a change of 0.63 eV, where 0.5 was allowed and predicting no change gives 1.03", "least_change_taken_as_resolved": "0.65 eV"}}, "failed": {"barrier for electrons": "an error in a change of 1.63 eV, against a bar of 0.50 and 1.60 for predicting no change"}}, "known_limit": "Against 12 measured cases on GaN and SiC, ten of this method's conduction edges were within about 0.8 eV, as often high as low. MgO's was about 3 eV too low, and that of an oxide of Al and Ti 1.5 eV too high. So a change in the barrier for electrons between insulators was no better than predicting none.", "caveats": ["By our own rule, a cell is partly crystallised if its cations' strongest Bragg peak is over half a perfect crystal's. Glassy ones have 0.15 to 0.4 of it, and some lie between.", "The hybrid's gaps of these glasses can miss those of real films by about 2 eV either way. Silica's is 9.9 eV against a measured 8.9 (Afanas'ev and Stesmans, 2000), and MgO's barriers on GaN are 2.3 eV for holes and 0.1 for electrons, against a measured 1.2 and 2.8 (Supardan and colleagues, 2019)."], "quench_ps": 14.4, "partly_crystallised": false, "density_g_cm3": 7.614, "optical_permittivity_zz": 4.104, "gap_ev": {"r2scan": 4.402, "hse06": 5.449, "dielectric_dependent_pbe0": 6.141, "dielectric_dependent_pbe0_with_vibrations": 5.842}, "cations": {"Hf": {"anions_around": 5.81, "median_bond_angstrom": 2.073}, "La": {"anions_around": 7.0, "median_bond_angstrom": 2.478}}, "largest_force_left_ev_angstrom": 0.035, "structure_from_learned_potential": {"lattice_angstrom": [[11.309, 0.0, 0.0], [0.0, 11.309, 0.0], [0.0, 0.0, 11.309]], "sites_fractional": [["Hf", 0.9292, 0.2442, 0.6956], ["O", 0.1977, 0.2301, 0.3442], ["O", 0.1922, 0.6558, 0.4161], ["O", 0.5974, 0.8098, 0.5527], ["Hf", 0.3532, 0.1373, 0.3721], ["La", 0.6418, 0.2396, 0.5052], ["La", 0.0859, 0.0035, 0.5636], ["Hf", 0.674, 0.28, 0.9025], ["O", 0.4051, 0.8139, 0.3683], ["O", 0.7586, 0.424, 0.8277], ["O", 0.7755, 0.7666, 0.0884], ["Hf", 0.4483, 0.9053, 0.5183], ["O", 0.8846, 0.9171, 0.9223], ["O", 0.4596, 0.3421, 0.7065], ["O", 0.5451, 0.1622, 0.8425], ["La", 0.0947, 0.0883, 0.1964], ["Hf", 0.3956, 0.4259, 0.5423], ["O", 0.6021, 0.8705, 0.8329], ["Hf", 0.9675, 0.7958, 0.7826], ["La", 0.7111, 0.5839, 0.9659], ["O", 0.0199, 0.89, 0.1942], ["O", 0.5722, 0.4415, 0.5014], ["O", 0.0296, 0.6666, 0.1367], ["O", 0.2943, 0.0279, 0.2355], ["La", 0.8555, 0.7512, 0.4889], ["Hf", 0.9188, 0.5236, 0.1992], ["O", 0.8575, 0.3854, 0.2927], ["O", 0.9293, 0.471, 0.0291], ["La", 0.3915, 0.1845, 0.0162], ["Hf", 0.062, 0.3578, 0.0083], ["Hf", 0.4771, 0.7465, 0.8062], ["O", 0.7383, 0.5567, 0.1702], ["O", 0.7673, 0.126, 0.9173], ["O", 0.7653, 0.8469, 0.3312], ["Hf", 0.8708, 0.5349, 0.724], ["Hf", 0.3969, 0.8926, 0.1866], ["O", 0.5782, 0.865, 0.2016], ["Hf", 0.8204, 0.2257, 0.2051], ["O", 0.0029, 0.6523, 0.6751], ["O", 0.4813, 0.0284, 0.0812], ["Hf", 0.4305, 0.1683, 0.7059], ["O", 0.347, 0.8401, 0.0221], ["O", 0.1908, 0.4589, 0.9429], ["O", 0.9373, 0.4075, 0.6203], ["O", 0.3229, 0.5222, 0.1706], ["La", 0.3854, 0.4771, 0.8443], ["La", 0.2204, 0.6781, 0.6238], ["O", 0.9958, 0.2742, 0.86], ["O", 0.5262, 0.05, 0.6171], ["O", 0.0799, 0.4205, 0.2066], ["O", 0.0275, 0.1985, 0.5589], ["O", 0.4158, 0.6138, 0.5005], ["La", 0.0223, 0.3411, 0.4176], ["O", 0.3767, 0.8388, 0.6695], ["La", 0.2356, 0.9259, 0.8705], ["Hf", 0.9486, 0.8101, 0.0597], ["O", 0.5173, 0.6386, 0.9447], ["O", 0.3108, 0.445, 0.3856], ["O", 0.7567, 0.6083, 0.6265], ["O", 0.2546, 0.7542, 0.2165], ["O", 0.5231, 0.609, 0.7123], ["O", 0.0406, 0.8546, 0.4356], ["O", 0.2036, 0.2593, 0.0876], ["O", 0.2943, 0.0247, 0.5002], ["O", 0.666, 0.2312, 0.3056], ["Hf", 0.6718, 0.713, 0.2453], ["O", 0.7368, 0.0511, 0.4802], ["Hf", 0.2555, 0.3693, 0.2281], ["Hf", 0.0886, 0.7473, 0.3034], ["O", 0.9569, 0.6285, 0.345], ["Hf", 0.5939, 0.623, 0.5436], ["O", 0.5199, 0.3588, 0.9794], ["Hf", 0.6786, 0.9992, 0.324], ["O", 0.4098, 0.2673, 0.2267], ["O", 0.8713, 0.872, 0.6568], ["O", 0.1004, 0.0296, 0.9879], ["La", 0.7138, 0.995, 0.6944], ["O", 0.7197, 0.3123, 0.0731], ["O", 0.2771, 0.4852, 0.6586], ["La", 0.2262, 0.6538, 0.0299], ["O", 0.5182, 0.6191, 0.2496], ["O", 0.3051, 0.1195, 0.8139], ["O", 0.7573, 0.2131, 0.6816], ["O", 0.9509, 0.1734, 0.3172], ["O", 0.7627, 0.0542, 0.1775], ["O", 0.0772, 0.7821, 0.9336], ["O", 0.8627, 0.665, 0.8576], ["Hf", 0.9487, 0.0939, 0.9238], ["O", 0.9565, 0.2047, 0.0761], ["O", 0.121, 0.8617, 0.7101], ["Hf", 0.3524, 0.6335, 0.3279], ["O", 0.5056, 0.0324, 0.375], ["O", 0.9685, 0.0732, 0.7487], ["La", 0.662, 0.9531, 0.0144], ["O", 0.7012, 0.6381, 0.4019], ["O", 0.4141, 0.2428, 0.5104], ["La", 0.5744, 0.4061, 0.2031], ["O", 0.3047, 0.684, 0.8304]]}, "structure_after_r2scan": {"lattice_angstrom": [[10.924, -0.222, -0.089], [-0.222, 11.553, -0.184], [-0.089, -0.184, 11.587]], "sites_fractional": [["Hf", 0.9344, 0.2499, 0.703], ["O", 0.202, 0.2121, 0.3354], ["O", 0.2012, 0.6834, 0.4166], ["O", 0.6059, 0.7986, 0.5604], ["Hf", 0.3441, 0.116, 0.3855], ["La", 0.6363, 0.2176, 0.5094], ["La", 0.0923, 0.004, 0.5918], ["Hf", 0.6765, 0.27, 0.8799], ["O", 0.4296, 0.8223, 0.3661], ["O", 0.779, 0.413, 0.8238], ["O", 0.77, 0.7726, 0.0844], ["Hf", 0.4616, 0.9035, 0.5212], ["O", 0.8873, 0.9136, 0.9242], ["O", 0.4276, 0.3362, 0.7], ["O", 0.5191, 0.1689, 0.843], ["La", 0.0958, 0.0946, 0.1888], ["Hf", 0.3787, 0.4156, 0.5407], ["O", 0.5892, 0.8847, 0.8262], ["Hf", 0.9647, 0.787, 0.7921], ["La", 0.7063, 0.5563, 0.9702], ["O", 0.0226, 0.896, 0.197], ["O", 0.5707, 0.4279, 0.4927], ["O", 0.0253, 0.6727, 0.1402], ["O", 0.2945, 0.0258, 0.237], ["La", 0.8505, 0.7555, 0.4916], ["Hf", 0.9283, 0.5226, 0.204], ["O", 0.833, 0.3897, 0.2839], ["O", 0.9302, 0.4632, 0.0373], ["La", 0.4469, 0.2255, 0.0581], ["Hf", 0.069, 0.357, 0.0169], ["Hf", 0.4822, 0.7426, 0.791], ["O", 0.7486, 0.5691, 0.1726], ["O", 0.7626, 0.1116, 0.9037], ["O", 0.7664, 0.8501, 0.3368], ["Hf", 0.868, 0.5307, 0.7174], ["Hf", 0.4012, 0.9017, 0.1825], ["O", 0.5865, 0.8823, 0.1999], ["Hf", 0.8128, 0.2244, 0.1927], ["O", 0.0039, 0.6496, 0.6802], ["O", 0.4771, 0.0398, 0.0799], ["Hf", 0.4137, 0.1628, 0.6988], ["O", 0.3593, 0.8368, 0.0255], ["O", 0.195, 0.4662, 0.9524], ["O", 0.9384, 0.4017, 0.6202], ["O", 0.2896, 0.5371, 0.2038], ["La", 0.3815, 0.4802, 0.8349], ["La", 0.2141, 0.6783, 0.6219], ["O", 0.0108, 0.2692, 0.8634], ["O", 0.5266, 0.0515, 0.619], ["O", 0.0715, 0.4064, 0.2114], ["O", 0.0326, 0.1967, 0.5702], ["O", 0.418, 0.5853, 0.468], ["La", 0.0271, 0.3282, 0.4243], ["O", 0.3788, 0.8249, 0.651], ["La", 0.2495, 0.9289, 0.8778], ["Hf", 0.9503, 0.8124, 0.0633], ["O", 0.5302, 0.6429, 0.9206], ["O", 0.2438, 0.4118, 0.4204], ["O", 0.7573, 0.5919, 0.6085], ["O", 0.2555, 0.7732, 0.217], ["O", 0.5075, 0.6002, 0.693], ["O", 0.0363, 0.8609, 0.4445], ["O", 0.2239, 0.2718, 0.0942], ["O", 0.2937, 0.0035, 0.4978], ["O", 0.6797, 0.203, 0.3156], ["Hf", 0.6744, 0.7282, 0.2348], ["O", 0.7433, 0.0438, 0.4876], ["Hf", 0.2583, 0.3732, 0.2463], ["Hf", 0.0867, 0.7633, 0.3096], ["O", 0.9577, 0.6373, 0.3463], ["Hf", 0.5901, 0.6185, 0.5402], ["O", 0.5472, 0.3873, 0.9336], ["Hf", 0.6898, 0.0076, 0.322], ["O", 0.4354, 0.3237, 0.2399], ["O", 0.8712, 0.8603, 0.6673], ["O", 0.1078, 0.0326, 0.982], ["La", 0.7246, 0.9956, 0.7022], ["O", 0.6887, 0.2709, 0.0617], ["O", 0.2707, 0.4932, 0.6534], ["La", 0.2286, 0.6596, 0.0343], ["O", 0.5127, 0.6398, 0.2221], ["O", 0.2634, 0.0874, 0.7455], ["O", 0.7495, 0.2157, 0.6949], ["O", 0.9486, 0.183, 0.3057], ["O", 0.7748, 0.0491, 0.1721], ["O", 0.0797, 0.7798, 0.9413], ["O", 0.8502, 0.6546, 0.8512], ["Hf", 0.9513, 0.0923, 0.9192], ["O", 0.9551, 0.2038, 0.068], ["O", 0.1216, 0.859, 0.726], ["Hf", 0.356, 0.6596, 0.3222], ["O", 0.5131, 0.0406, 0.3813], ["O", 0.9505, 0.0759, 0.7458], ["La", 0.6597, 0.9506, 0.0111], ["O", 0.6819, 0.6332, 0.3872], ["O", 0.4067, 0.2328, 0.5119], ["La", 0.6182, 0.445, 0.2897], ["O", 0.3073, 0.6952, 0.829]]}, "run_times": ["r²SCAN and HSE06 on the channel's crystal in our DFT code (8 atoms): 8 s on 16 vCPUs (Intel Xeon).", "melt, quench and vibrations of the glass with PET-MAD, 6 runs (98 atoms): 1,473 to 1,861 s each on 4 vCPUs (AMD EPYC).", "r²SCAN relaxation of the glass in our DFT code, 6 runs (98 atoms): 194 to 507 s each on 16 vCPUs (AMD EPYC, Intel Xeon).", "levels of the glass in our DFT code, once with HSE06 and twice with dielectric-dependent PBE0, 6 runs (98 atoms): 481 to 1,260 s each on 16 vCPUs (AMD EPYC, Intel Xeon).", "melt and quench of the insulator on the channel with PET-MAD, 10 runs (264 atoms): 728 to 1,392 s each on 16 vCPUs (AMD EPYC, Intel Xeon).", "r²SCAN relaxation of the stack in our DFT code, 10 runs (360 atoms): 222 to 858 s each on 16 vCPUs (AMD EPYC, Intel Xeon)."]}